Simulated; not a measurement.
{"formula": "Sm4Mg3Co2", "space_group": "P2/m", "property": "vacancy", "of": {"defect": "Co vacancy", "charge": 0}, "method": {"name": "r²SCAN supercell, relaxed in a fixed cell", "program": "our DFT code", "known_error": "In 25 pure metals the vacancy's energy was 0.3 eV from the measured one on average and up to 1.1 eV off; no alloy or metallic compound was checked, and of magnetic compounds only two oxides, whose O vacancies were 0.3 and 0.9 eV too high."}, "notes": ["It is in an antiferromagnetic supercell of 72 atoms that repeats every 10.7 Å.", "The 4f electrons of Sm are held in the core, so their moments are left out, and their number can't change beside a vacancy.", "In the compound the chemical potential of Co is at most its element's, and wherever it is lower, the vacancy costs less by as much.", "The remaining notes are on the crystal's structure and ground state.", "Sm is calculated as trivalent, with its 4f electrons held in the core, so their moment and levels are left out. Its PAW file is pslibrary's, regenerated with an added f projector that was set by agreement with VASP.", "r²SCAN puts the magnetic metals Cr, Fe and Co too low in energy beside many of their compounds, so one that has been made can seem unstable, most of all where that element is among its competing phases.", "r²SCAN can give a metal moments that are too large, or that the real one lacks, and can choose the wrong order."], "caution": "The crystal's structure or ground state is in some doubt; see the notes after the results.", "values": {"formation_energy_with_its_atom_put_in_its_element_eV": 0.44, "the_same_with_no_atom_moved_eV": 0.59, "element_as": "ferromagnetic fcc Co (space group Fm-3m, lower in r²SCAN than its usual form)", "change_of_net_moment_without_4f_moments_muB": 1.8}, "structure": {"cell": {"a": 7.696, "b": 3.686, "c": 8.446, "beta": 109.19}, "sites": [["Sm", "2m", 0.093, 0, 0.7216], ["Sm", "2m", 0.393, 0, 0.1809], ["Mg", "1b", 0, 0.5, 0], ["Mg", "2n", 0.2967, 0.5, 0.5022], ["Co", "2n", 0.3531, 0.5, 0.8993]], "relaxed_in": "r²SCAN", "starting_structure": "a calculated one from the Materials Project"}, "ground_state": {"method": "r²SCAN", "program": "our DFT code", "energy_above_hull_meV_per_atom": 18, "magnetic_order_without_4f_moments": "antiferromagnetic", "kind_of_order_is_decided_in_this_method": false}, "notes_on_the_results": {"notes": ["Relaxing moves the nearest atoms: 1 Co by 0.01 Å inwards; 2 Sm by 0.07 Å inwards.", "A learned potential (PET-OMat) gave DFT its first guess, and found no other low minimum by pushing the atoms around this vacancy.", "The remaining notes are on the crystal's structure and ground state.", "The magnetic order is undecided, since the lowest states are too close to rank with confidence."]}, "run_times": {"this_property": ["The learned potential PET-OMat, relaxations of a supercell with a vacancy (71 atoms, 1 defect position): 29 s on 16 vCPUs (AMD EPYC).", "Our DFT code, r²SCAN relaxation in a fixed cell, 2 runs (12 k-points, spin-polarised, 4 steps): 2.3 min (72 atoms) and 2.5 min (71 atoms) on 16 vCPUs (AMD EPYC).", "Our DFT code, r²SCAN single point, 4 runs (spin-polarised): from 19 s (18 atoms, 48 k-points) to 17 min (71 atoms, 96 k-points) on 16 vCPUs (AMD EPYC), summing to 21 min.", "Together these used 7.1 vCPU-hours.", "Its runs, timed or not, include those on the perfect crystal, but not any shared ones behind its element's energy."]}}